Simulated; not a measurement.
{"formula": "Cu2RhF6", "space_group": "Pnnm", "property": "magnetic ground state among collinear orders", "method": {"name": "r²SCAN", "program": "dft", "known_error": "On oxides and halides that come out as metals without a U in our tests, it told rightly whether a magnet has a net moment or is an antiferromagnet in 25 of 44, and gave moments to 32 of 38 that have no magnetic order. Its competing phases and elements may have used one too. Put on one zero, their energies agreed within 0.13 meV per atom in nine of ten, but about one magnetic run in fifty ended in another state."}, "notes": ["The moments are spins alone, and a site's is that within a sphere whose radius is about 0.4 of its atom's shortest bond.", "A label such as F1 counts that element's sites, in the structure's order.", "Without a U, r²SCAN can turn an insulating oxide or halide with moments into a metal.", "r²SCAN can give a metal moments that are too large, or that the real one lacks, and can choose the wrong order."], "caution": "Some of these results are doubtful; see the notes after them.", "structure": {"cell": {"a": 4.689, "b": 5.659, "c": 8.69}, "sites": [["Cu", "4e", 0, 0, 0.1851], ["Rh", "2c", 0, 0.5, 0], ["F", "4g", 0.1758, 0.1766, 0], ["F", "8h", 0.2444, 0.6444, 0.1633]], "relaxed_in": "r²SCAN", "starting_structure": "a calculated one from the Alexandria database"}, "values": {"magnetic_order": "ferromagnetic", "kind_of_order_is_decided_in_this_method": false, "net_moment_μB_per_formula_unit": 1.0, "magnetisation_T": 0.1, "site_moments_μB": {"Cu": 0.45, "Rh": -0.05, "F1": 0.04}, "spin_polarisation_at_fermi_level_percent": -100, "whole_band_gap_of_the_insulating_spin_eV": 2.08, "list_of_orders": [{"order": "parallel spins", "energy_meV_per_magnetic_atom": 0}, {"order": "spins opposed in none of the Cu–Cu pairs at 3.22 Å, half at 3.84 Å and all at 5.47 Å", "energy_meV_per_magnetic_atom": 3.5}, {"order": "spins opposed in none of the Cu–Cu pairs at 3.22 Å, half at 3.84 Å and none at 5.47 Å", "energy_meV_per_magnetic_atom": 4.1}, {"order": "spins opposed in none of the Cu–Cu pairs at 3.22 Å, all at 3.84 Å and none at 5.47 Å", "energy_meV_per_magnetic_atom": 5.1}, {"order": "spins opposed in all of the Cu–Cu pairs at 3.22 Å, half at 3.84 Å and none at 5.47 Å", "energy_meV_per_magnetic_atom": 36}]}, "ground_state": {"method": "r²SCAN", "program": "dft", "energy_above_hull_meV_per_atom": 88}, "notes_on_the_results": {"notes": ["By their coarse meshes of k-points, the list's energies can be several meV off.", "The polarisation is averaged over about 0.1 eV, and is negative since it favours the minority spin.", "The magnetic order is undecided, since the lowest states are too close to rank with confidence. One of them has opposed spins and no net moment, and the values are for another.", "This is the lowest state found from 13 collinear starts. The list's distances and energies, per Cu, are from rougher runs with fewer k-points, on the structure relaxed from parallel spins. With the full k-points, and relaxed only where that promised a gain, the best other state lies 3.5 meV per Cu higher. The list leaves out further states, from +38 up.", "It is a half-metal, with its gap in the majority spin."]}}